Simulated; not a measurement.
{"formula": "Li4UO5", "space_group": "I4/m", "property": "point defect", "of": {"defect": "F on O's site", "site": ["O", "8h", 0.0868, 0.7112, 0]}, "method": {"name": "r²SCAN supercell at one k-point, searched from several starting structures in PBEsol, corrected for its size, and set against HSE06's band edges", "program": "VASP 6.6.1, with our DFT code for the band edges and the permittivity, and pydefect 0.10.1 for the correction"}, "notes": ["Charges from +1 to −1 were calculated, in a supercell of 80 atoms whose images lie 9.5 Å apart. There, at one mean-value k-point, away from Γ, VASP relaxed eleven defect structures with PBEsol, and then, with r²SCAN, the best at each charge that the defect held. A relaxation stops, often at its first step in the second functional, once it is predicted to gain under 4 meV more in the first or 8 meV in the second, and that gain is counted. One that runs out of steps may have up to 50 meV left. The size correction (after Kumagai and Oba) uses a static permittivity of 13 to 22 by axis. Of two sites it is on the one that is lowest at a charge of +1, by 0.48 eV in PBEsol. Its other charges were started only there, and on another site its levels may differ.", "The remaining notes are on the crystal's structure and ground state.", "Where empty 5f levels set the gap, that in r²SCAN can be far narrower than a hybrid functional's, and we haven't tested it against measurement.", "With spin–orbit coupling a gap in r²SCAN is usually too narrow, so it needn't be nearer the real one than the gap without."], "caution": "Some of these results are doubtful; see the notes after them.", "values": {"host_band_gap_eV": 4.03, "stable_charges": [1, 0], "transition_levels": [{"charges": "+1/0", "above_valence_band_eV": 2.54, "below_conduction_band_eV": 1.5}], "formation_energy_with_fermi_level_at_valence_band_top_eV": {"+1": -2.05, "0": 0.49}, "formation_energy_with_fermi_level_in_mid_gap_eV": -0.03, "growth_for_these_energies": {"favours_the_defect": "most", "chemical_potentials_from_elements_at_0_K_eV": {"F": -4.36, "O": -2.62}, "in_equilibrium_with": ["solid LiF from the Materials Project", "solid Li₃UO₄ from the Materials Project"]}, "unpaired_electrons": {"+1": 0, "0": 1}, "capture_of_a_carrier": {"charge_before": 0, "captures": "hole", "zero_phonon_line_eV": 2.54, "relaxation_energy_eV": 0.84, "mean_phonon_energy_meV": 86, "huang_rhys_factor": 9.8, "classical_barrier_to_nonradiative_capture_eV": 0.85, "emission_peak_if_radiative_eV": 1.7, "emission_width_at_300_K_eV": 0.66}}, "structure": {"cell": {"a": 6.689, "c": 4.44}, "sites": [["Li", "8h", 0.1854, 0.4191, 0], ["U", "2a", 0, 0, 0], ["O", "2b", 0, 0, 0.5], ["O", "8h", 0.0868, 0.7112, 0]], "relaxed_in": "r²SCAN", "starting_structure": "a calculated one from the Materials Project"}, "ground_state": {"method": "r²SCAN", "program": "our DFT code", "energy_above_hull_meV_per_atom": 0, "magnetic_order": "none"}, "notes_on_the_results": {"notes": ["Aligned by the mean electrostatic potential, HSE06's valence-band top lies 0.79 eV below r²SCAN's, and its conduction-band bottom 0.89 eV above r²SCAN's, whose gap is 2.36 eV with the supercell's settings. These values leave out spin–orbit coupling, which narrows the ground state's gap by 0.42 eV. Unless it is said below, a deep level stays put while those edges move, so its depth changes by that edge's shift.", "At a charge of +1, it has 5 Li at 2.01 to 2.50 Å and 1 U at 2.28 Å, where O had 5 Li at 2.02 to 2.33 Å and 1 U at 2.02 Å. At a charge of 0, with one unpaired electron and 88% of the atoms' spin on one U, it has 5 Li at 1.96 to 2.51 Å and 1 U at 2.30 Å, where O had 5 Li at 2.02 to 2.33 Å and 1 U at 2.02 Å, and lies 0.3 Å off the site.", "At a charge of 0 the defect can capture a hole from the valence-band top, which frees 2.54 eV. The atoms then move, by 0.9 amu^½ Å in mass-weighted distance, and give 0.84 eV to phonons, so the emission peaks at 1.70 eV. Of that relaxation, 0.37 eV is the correction for the cell's size, mostly for the ions' polarisation beyond it. The motion and its forces are only those within the cell. By the forces that set off that motion, the phonons' mean energy is 86 meV, and so the Huang–Rhys factor is 9.8. That makes the band 0.63 eV wide at half its height in the cold, and 0.66 eV at 300 K. The two states' parabolas cross 0.85 eV up, which is the classical barrier to capture without light. Any error in HSE06's gap passes into these energies. Stiff modes rule the phonons' mean energy, so the Huang–Rhys factor is a lower bound. The hole is taken from its band's edge, though by this method it first traps itself in this crystal, by 0.39 eV, which would lower the zero-phonon line by as much. In our tests in GaN, this method's emission peaks were 0.15 to 0.9 eV too low.", "Much of the conduction-band bottom lies on U, whose 5f levels r²SCAN misplaces, so the defect's levels are less sure than usual. At a charge of −1 the extra electrons spread widely from each of the search's usual starting structures that settled in PBEsol, whose conduction band lies too low. A DX centre isn't ruled out.", "With the Fermi level at the valence-band top, the formation energy is 5.98 eV at a charge of −1. By these runs that charge is never stable, and in a larger cell the defect may not keep it.", "F₂ and O₂ are taken as no richer than at 1000 K and 1 bar, and all else is at 0 K. With the Fermi level less than 2.05 eV above the valence-band top its energy is below zero, so it would form until it had pushed the Fermi level back.", "Only the nearest neighbours are listed, so longer bonds may be left out. HSE06 often makes so wide a gap too narrow, by a few tenths of an eV or, in the widest, by over 2 eV, so levels may lie further from one edge or both than is given, and one just inside the true gap may be missed. The edges' error also passes into the formation energies of charged states, and of those with a shallow or localised carrier.", "The remaining notes are on the crystal's structure and ground state.", "Learned potentials relaxed some other structures of this formula and put them higher, and DFT didn't calculate them, so one may still be lower."], "on_the_method": {"known_error": "Twenty donors' levels were 0.15 eV from measured ones on average, but the seven deeper than 0.1 eV were 0.4 off and the worst 1.4; formation energies were 0.5 eV off for Schottky and Frenkel pairs, nearly all in halides, and a like calculation of neutral oxygen vacancies was 0.8 eV off."}}, "run_times": {"this_property": ["Our DFT code, r²SCAN single point (10 atoms, 96 k-points): 4 s on 4 vCPUs (AMD EPYC).", "Our DFT code, HSE06 single point with band energies (10 atoms, 5×5×5 k-mesh, bands at 5 k-points): 42 s on 16 vCPUs (AMD EPYC).", "Our DFT code, r²SCAN single point with band energies (10 atoms, 7×7×7 k-mesh, bands at 4 k-points): 9 s on 4 vCPUs (AMD EPYC).", "Our DFT code, r²SCAN DFPT Γ-point phonons, permittivity and Born charges with their ground state (10 atoms, 160 k-points, 640-point k-mesh for the field's response in a reduced basis, 1,024-point k-mesh for the sum of the electric susceptibility): 1.9 min on 16 vCPUs (AMD EPYC).", "pydefect, finite-size charge corrections, 13 runs: 2 to 3 s each on 4 vCPUs (Intel Xeon), summing to 28 s.", "Its runs, timed or not, include those on the perfect crystal, and any on an element, but not those behind its hull of competing phases."]}}